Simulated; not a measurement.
{"formula": "Mg8Ga3Ge2", "space_group": "Cmmm", "property": "relaxed structure and formation energy", "method": {"name": "r²SCAN", "program": "dft", "known_error": "On alloys and other crystals with few anions or none in our tests, it missed measured formation enthalpies by 0.05 eV per atom and volumes by 1.5% on average. Its competing phases and elements may have used any of our builds. Put on one zero, their energies agreed within 0.13 meV per atom in nine of ten, but about one magnetic run in fifty ended in another state."}, "notes": ["A learned potential took the relaxation's first steps, and DFT finished it. No distortion of lower symmetry was looked for, except any that an order of spins or orbitals brings, so the crystal may be unstable against one.", "The hull is built from a list of measured and predicted phases of these elements, in the same method. Most of those were relaxed by a learned potential and then loosely by DFT, which in a few left the potential's cell as it was.", "The states at the Fermi level are averaged over about 0.1 eV.", "A label such as Mg1 counts that element's sites, in the structure's order.", "The formation energy is relative to hcp Mg, α-Ga and diamond Ge.", "Our list of phases has no other structure of this formula, so none was compared."], "values": {"formation_energy_eV_per_atom": -0.184, "energy_above_hull_meV_per_atom": 67, "cohesive_energy_eV_per_atom": 2.49, "band_gap_eV": 0.0, "states_at_fermi_level_per_eV_per_atom": 0.2, "unenhanced_sommerfeld_coefficient_mJ_per_K2_per_mol_of_atoms": 0.47, "density_g_per_cm3": 3.35, "volume_Å3_per_atom": 20.92, "magnetic_order": "none", "dimensions_of_bonding": 3, "is_polar": false, "nearest_neighbours_Å": {"Mg–Ge": 2.73, "Mg–Ga": 2.81}, "neighbours": {"Mg1": "2 Ge at 2.80 Å, 2 Ga at 2.81 Å and 6 Mg (4 at 3.18, 1 at 3.22 and 1 at 3.23 Å)", "Mg2": "2 Ge at 2.75 Å, 4 Ga (2 at 2.87 and 2 at 2.88 Å) and 5 Mg (4 at 3.22 and 1 at 3.23 Å)", "Mg3": "2 Ge at 2.73 and 2.84 Å, 3 Ga (2 at 2.83 and 1 at 2.87 Å) and 6 Mg (2 at 3.18, 3 at 3.22 and 1 at 3.42 Å)", "Ga1": "8 Mg (4 at 2.87 and 4 at 2.88 Å) and 4 Ga at 3.18 Å", "Ga2": "8 Mg (2 at 2.81, 4 at 2.83 and 2 at 2.87 Å) and 2 Ga at 3.18 Å", "Ge": "8 Mg at 2.73 to 2.84 Å [cube]"}, "shortest_distances_of_other_pairs_Å": {"Ga–Ge": 3.37}, "lowest_mixture_of_other_formulas": [{"formula": "Mg2Ge", "space_group": "Fm-3m", "share_of_atoms": 0.462, "formation_energy_eV_per_atom": -0.351, "structure_is_from": "the Materials Project"}, {"formula": "MgGa", "space_group": "Cmcm", "share_of_atoms": 0.308, "formation_energy_eV_per_atom": -0.173, "structure_is_by_analogy": true}, {"formula": "Mg2Ga", "space_group": "P-62c", "share_of_atoms": 0.231, "formation_energy_eV_per_atom": -0.154, "structure_is_from": "the Materials Project"}], "energy_above_that_mixture_meV_per_atom": 67}, "structure": {"cell": {"a": 9.098, "b": 13.277, "c": 4.503}, "sites": [["Mg", "4i", 0, 0.1214, 0], ["Mg", "4i", 0, 0.365, 0], ["Mg", "8q", 0.2466, 0.1289, 0.5], ["Ga", "2c", 0.5, 0, 0.5], ["Ga", "4g", 0.2533, 0, 0], ["Ge", "4j", 0, 0.2465, 0.5]], "relaxed_in": "r²SCAN", "before_relaxation": {"source": "a calculated one from the Alexandria database", "space_group": "Cmmm", "cell": {"a": 9.173, "b": 13.445, "c": 4.525}, "sites": [["Mg", "4i", 0, 0.1192, 0], ["Mg", "4i", 0, 0.3624, 0], ["Mg", "8q", 0.2473, 0.1298, 0.5], ["Ga", "2c", 0.5, 0, 0.5], ["Ga", "4g", 0.2577, 0, 0], ["Ge", "4j", 0, 0.2447, 0.5]]}}, "notes_on_the_results": {"notes": ["No moments survive from a start with parallel spins."]}, "run_times": {"relaxation_and_ground_state": ["The learned potential PET-MAD, first guess at the structure, which DFT may not use (13 atoms): 10 s on 4 vCPUs (Intel Xeon).", "r²SCAN single point, 3 runs (13 atoms): from 13 s (120 k-points, light settings) to 23 s (120 k-points, spin-polarised, light settings) on 4 vCPUs (AMD EPYC), summing to 53 s.", "r²SCAN single point (13 atoms, 324 k-points): 8 s on 16 vCPUs (AMD EPYC).", "r²SCAN relaxation (13 atoms, 128 k-points, 5 steps): 13 s on 16 vCPUs (AMD EPYC).", "r²SCAN single point with band energies (13 atoms, 168 k-points, bands at 139 k-points): 14 s on 16 vCPUs (AMD EPYC).", "Together these used 14 vCPU-minutes."]}}